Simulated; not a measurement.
{"formula": "MnSc2CrO6", "space_group": "P2_1/c", "property": "effective masses", "method": {"name": "r²SCAN+U without spin–orbit coupling or phonons, as the bare bands' conductivity masses, averaged over each edge's carriers at 300 K", "program": "The DFT code and BoltzTraP2 26.3.1"}, "notes": ["A carrier's mass is the harmonic mean over directions.", "The distance to the next band is the least at one k-point, among the states within 0.1 eV of the edge.", "The moments are held in their order, which a real crystal may have lost at 300 K. Another order, even of nearly the same energy, can halve or double a heavy mass.", "These masses can depend strongly on the U, and with the same U two codes differed by a quarter in one of our tests. Real carriers in such a crystal may hop as small polarons, which are left out.", "Coordinates of k are in the reciprocal axes of the conventional cell.", "The remaining notes are on the crystal's structure and ground state.", "In our tests on oxides, the gap in r²SCAN with a U missed measured ones by 0.5 eV on average, and was about as often too wide as too narrow.", "r²SCAN+U can choose the wrong magnetic order, or give one to a crystal that really has none."], "caution": "Some of these results are doubtful; see the notes after them.", "values": {"electron_mass_mₑ": 3.7, "electron_masses_by_direction_mₑ": {"along a": 1.9, "along b": 3.7, "normal to the ab plane": 45}, "electron_density_of_states_mass_mₑ": 4.3, "effective_density_of_conduction_states_at_300_K_per_cm3": 2.2e+20, "conduction_bottom_at": "Γ", "distance_to_the_next_conduction_band_of_its_spin_eV": 1.37, "hole_mass_mₑ": 4.1, "hole_masses_by_direction_mₑ": {"along b": 2.7, "at 5° from the normal to the bc plane": 4.3, "at 5° from c": 8.3}, "hole_density_of_states_mass_mₑ": 4.8, "effective_density_of_valence_states_at_300_K_per_cm3": 2.6e+20, "valence_top_at": "zone-boundary point k = (0, 0, 0.5)", "distance_to_the_next_valence_band_of_its_spin_eV": 0.25}, "structure": {"cell": {"a": 4.953, "b": 5.276, "c": 9.461, "beta": 123.51}, "sites": [["Cr", "2a", 0, 0, 0], ["Mn", "2d", 0.5, 0, 0.5], ["Sc", "4e", 0.226, 0.068, 0.7566], ["O", "4e", 0.1123, 0.1982, 0.4147], ["O", "4e", 0.24, 0.7015, 0.4295], ["O", "4e", 0.382, 0.0728, 0.2322]], "relaxed_in": "r²SCAN+U (U = 1.7 eV on Mn and 1 eV on Cr)", "starting_structure": "a guess, made by putting other elements into a known structure and scaling its cell"}, "ground_state": {"method": "r²SCAN+U", "program": "dft", "energy_above_hull_meV_per_atom": 39, "magnetic_order": "antiferromagnetic"}, "notes_on_the_results": {"notes": ["The gap of these bands, 1.67 eV, is well under HSE06's, 3.14, but HSE06 can overstate the gaps of such compounds, so either may be the nearer."], "on_the_method": {"known_error": "We have no test on magnets or on bands as narrow as its electrons' and holes', whose masses depend strongly on the functional and the U, and whose real carriers often hop as small polarons."}}, "run_times": {"this_property": ["r²SCAN+U single point with band energies, 5 runs (20 atoms, 192 k-points, spin-polarised): from 34 s (bands at 71 k-points) to 97 s (bands at 320 k-points) on 16 vCPUs (AMD EPYC), summing to 5.1 min.", "BoltzTraP2, band interpolation and Boltzmann transport (20 atoms, 8 bands, 477 irreducible k-points): 10 s on 4 vCPUs (AMD EPYC).", "Together these used 83 vCPU-minutes."]}}